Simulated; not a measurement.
{"formula": "Cr4ZnGeN2", "space_group": "P-6m2", "property": "plasma frequency and Fermi velocity", "method": {"name": "r²SCAN", "program": "The DFT code and BoltzTraP2 26.3.1", "known_error": "In our tests on 28 metals, its plasma frequencies missed the measured ones by 13% in the median and were mostly too high, most of all in the magnets Fe and FeSn, at 1.7 and 2.6 times the measured."}, "notes": ["BoltzTraP2 interpolated the bands from 1280 irreducible k-points. The sums over the Fermi surface are at 300 K, without spin–orbit coupling, averaged over magnetic domains. The plasma frequency is Drude's, unscreened. All electrons are taken to have one mean free path λ, which isn't calculated. Correlations that make electrons heavier are left out.", "These are the figures of the magnetic order that is given, and can change much with that order.", "The remaining notes are on the crystal's structure and ground state.", "r²SCAN can give a metal moments that are too large, or that the real one lacks, and can choose the wrong order."], "caution": "The crystal's structure or ground state is in some doubt; see the notes after the results.", "structure": {"cell": {"a": 2.901, "c": 12.865}, "sites": [["Cr", "2g", 0, 0, 0.3465], ["Cr", "2h", "1/3", "2/3", 0.1671], ["Zn", "1a", 0, 0, 0], ["Ge", "1d", "1/3", "2/3", 0.5], ["N", "2i", "2/3", "1/3", 0.255]], "relaxed_in": "r²SCAN", "starting_structure": "a calculated one from the Open Quantum Materials Database"}, "values": {"plasma_frequency_eV": 2.18, "rms_fermi_velocity_1e5_m_per_s": 1.97, "resistivity_times_mean_free_path_1e-16_ohm_m2": 22.2, "lowest_plasma_frequency_eV": 0.69, "highest_plasma_frequency_eV": 2.63, "resistivity_times_mean_free_path_along_best_axis_1e-16_ohm_m2": 15.6, "resistivity_times_mean_free_path_along_worst_axis_1e-16_ohm_m2": 156}, "ground_state": {"method": "r²SCAN", "program": "dft", "energy_above_hull_meV_per_atom": 102, "magnetic_order": "antiferromagnetic"}, "notes_on_the_results": {"notes": ["The plasma frequency is 2.63 eV in the ab plane and 0.69 along c, with a root mean square of 2.18. On their own k-mesh, these sums have 0.55 states per eV and atom at the Fermi level.", "The resistivity times λ is 15.6 × 10⁻¹⁶ Ω m² in the ab plane and 156 along c, with a harmonic mean of 22.2.", "The remaining notes are on the crystal's structure and ground state.", "In its magnetic order, a distortion strains the crystal by up to 2.3% and shifts atoms by up to 0.10 Å, which is averaged out in the structure that is given."]}, "run_times": {"this_property": ["r²SCAN single point with band energies, 8 runs (16 atoms, 468 k-points, spin-polarised): from 48 s (bands at 82 k-points) to 3.8 min (bands at 320 k-points) on 16 vCPUs (Intel Xeon), summing to 18 min.", "BoltzTraP2, band interpolation and Boltzmann transport, 4 runs (16 atoms, 12 bands): from 5 s (82 irreducible k-points) to 11 s (1,280 irreducible k-points) on 4 vCPUs (Intel Xeon), summing to 29 s.", "Together these used 4.9 vCPU-hours."]}}